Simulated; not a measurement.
{"formula": "C16H10Cu3N7S3", "space_group": "P1", "property": "relaxed structure and formation energy", "method": {"name": "r²SCAN+rVV10", "program": "dft", "known_error": "On molecular and organic crystals with hydrogen in our tests, none with a Hubbard U, it put 14 formation energies 0.1 eV per atom below their measured enthalpies, and made volumes 5% too small, on average. Its competing phases and elements may have used any of our builds. Put on one zero, their energies agreed within 0.13 meV per atom in nine of ten, but about one magnetic run in fifty ended in another state."}, "notes": ["The hull is built from a list of measured and predicted phases of these elements, in the same method. Most of those were relaxed by a learned potential and then loosely by DFT, which in a few left the potential's cell as it was.", "In our tests the cohesive energies of 22 transition metals missed by 0.4 eV per atom on average, and a compound carries its elements' errors in proportion.", "The formation energy leaves out zero-point energy, which matters with so much hydrogen, and in our tests those of compounds rich in N–H bonds lay 0.06 to 0.19 eV per atom below their measured enthalpies.", "An organic compound can lie far above the hull and still keep, since its bonds change only over high barriers.", "The groups are judged by their atoms' distances, and leave out bonds to metals.", "A label such as Cu1 counts that element's sites, in the structure's order.", "The formation energy is relative to fcc Cu, graphite, N₂ molecules, H₂ molecules and orthorhombic S₈.", "Our list of phases has no other structure of this formula, so none was compared.", "r²SCAN+rVV10 puts Cu's and Ag's filled d levels too high, so such a compound's gap is typically 0.6 to 1.1 eV too narrow, and can close."], "caution": "Some of these results are doubtful; see the notes after them.", "structure": {"cell": {"a": 5.733, "b": 8.286, "c": 10.066, "alpha": 86.91, "beta": 84.99, "gamma": 79.47}, "sites": [["Cu", "1a", 0, 0, 0], ["Cu", "1a", 0.0894, 0.117, 0.3281], ["Cu", "1a", 0.7651, 0.8466, 0.6511], ["C", "1a", 0.0105, 0.4853, 0.637], ["C", "1a", 0.222, 0.4033, 0.5721], ["C", "1a", 0.2476, 0.9685, 0.5972], ["C", "1a", 0.2845, 0.5108, 0.4704], ["C", "1a", 0.4882, 0.493, 0.3731], ["C", "1a", 0.5102, 0.5976, 0.2609], ["C", "1a", 0.5045, 0.4256, 0.8872], ["C", "1a", 0.5331, 0.8934, 0.9293], ["C", "1a", 0.6179, 0.2902, 0.9585], ["C", "1a", 0.6195, 0.0107, 0.2603], ["C", "1a", 0.6284, 0.4934, 0.7805], ["C", "1a", 0.6758, 0.3633, 0.3934], ["C", "1a", 0.7167, 0.5677, 0.1766], ["C", "1a", 0.8666, 0.4242, 0.7483], ["C", "1a", 0.8931, 0.4353, 0.2044], ["C", "1a", 0.9662, 0.2886, 0.8257], ["N", "1a", 0.1135, 0.6467, 0.4782], ["N", "1a", 0.3321, 0.9367, 0.9642], ["N", "1a", 0.418, 0.0618, 0.2892], ["N", "1a", 0.4437, 0.917, 0.6215], ["N", "1a", 0.8463, 0.222, 0.928], ["N", "1a", 0.8732, 0.3327, 0.3114], ["N", "1a", 0.9477, 0.6361, 0.5794], ["H", "1a", 0.0557, 0.4075, 0.1398], ["H", "1a", 0.1501, 0.2296, 0.8053], ["H", "1a", 0.1003, 0.7535, 0.4226], ["H", "1a", 0.3133, 0.2802, 0.5931], ["H", "1a", 0.3201, 0.4776, 0.9149], ["H", "1a", 0.3703, 0.7002, 0.2387], ["H", "1a", 0.5265, 0.233, 0.042], ["H", "1a", 0.5422, 0.5979, 0.7224], ["H", "1a", 0.6667, 0.2811, 0.4802], ["H", "1a", 0.7419, 0.6457, 0.0887], ["S", "1a", 0.8144, 0.8314, 0.8779], ["S", "1a", 0.9033, 0.9405, 0.2193], ["S", "1a", 0.9767, 0.0422, 0.5569]], "relaxed_in": "r²SCAN+rVV10", "before_relaxation": {"source": "a measured one from the Crystallography Open Database", "space_group": "P1", "cell": {"a": 5.78, "b": 8.706, "c": 10.37, "alpha": 83.7, "beta": 84.56, "gamma": 76.23}, "sites": [["Cu", "1a", 0, 0, 0], ["Cu", "1a", 0.0839, 0.113, 0.3231], ["Cu", "1a", 0.7855, 0.8515, 0.6662], ["C", "1a", 0.0119, 0.487, 0.6382], ["C", "1a", 0.2088, 0.4054, 0.5677], ["C", "1a", 0.263, 0.9706, 0.5992], ["C", "1a", 0.2805, 0.5122, 0.4751], ["C", "1a", 0.4818, 0.495, 0.3771], ["C", "1a", 0.5047, 0.6052, 0.2722], ["C", "1a", 0.5065, 0.4348, 0.8814], ["C", "1a", 0.5423, 0.8943, 0.9327], ["C", "1a", 0.6151, 0.2976, 0.9485], ["C", "1a", 0.6223, 0.0134, 0.2549], ["C", "1a", 0.6278, 0.5012, 0.7793], ["C", "1a", 0.6625, 0.3605, 0.3878], ["C", "1a", 0.706, 0.5748, 0.1897], ["C", "1a", 0.864, 0.4276, 0.7486], ["C", "1a", 0.8717, 0.4362, 0.2061], ["C", "1a", 0.9613, 0.2874, 0.8215], ["N", "1a", 0.1254, 0.6531, 0.4939], ["N", "1a", 0.3419, 0.9377, 0.9646], ["N", "1a", 0.4224, 0.0604, 0.281], ["N", "1a", 0.4569, 0.9256, 0.6274], ["N", "1a", 0.8423, 0.2223, 0.9209], ["N", "1a", 0.8532, 0.3288, 0.3048], ["N", "1a", 0.9623, 0.6409, 0.5936], ["H", "1a", 0.0027, 0.416, 0.146], ["H", "1a", 0.1183, 0.236, 0.7998], ["H", "1a", 0.132, 0.7402, 0.4474], ["H", "1a", 0.2795, 0.2976, 0.5807], ["H", "1a", 0.3491, 0.4835, 0.905], ["H", "1a", 0.3861, 0.6972, 0.2583], ["H", "1a", 0.5277, 0.2541, 0.0168], ["H", "1a", 0.5537, 0.5936, 0.7315], ["H", "1a", 0.6503, 0.2862, 0.4583], ["H", "1a", 0.7302, 0.65, 0.1218], ["S", "1a", 0.8298, 0.8284, 0.8881], ["S", "1a", 0.9112, 0.941, 0.2207], ["S", "1a", 0.9881, 0.0374, 0.5552]]}}, "values": {"formation_energy_eV_per_atom": 0.067, "energy_above_hull_meV_per_atom": 249, "cohesive_energy_eV_per_atom": 5.11, "band_gap_eV": 1.43, "gap_is_direct": false, "least_direct_gap_eV": 1.48, "density_g_per_cm3": 2.08, "volume_Å3_per_atom": 12.0, "magnetic_order": "none", "covalent_groups_of_non_metals_per_formula_unit": {"C13H10N4": 1, "CNS": 3}, "dimensions_of_bonding": 3, "is_polar": true, "nearest_neighbours_Å": {"N–H": 1.02, "C–H": 1.08, "C–N": 1.17, "N–N": 1.34, "C–C": 1.38, "C–S": 1.64, "Cu–N": 1.87}, "neighbours": {"Cu1, Cu2 and Cu3": "2 N at 1.87 to 2.01 Å (118 to 130° apart) and 2 S at 2.28 to 2.42 Å [CuN₂S₂ tetrahedron, angles 99 to 130°]", "C1 and C4": "1 N at 1.35 Å and 2 C at 1.39 to 1.46 Å", "C2, C6, C7, C11 and C13": "1 H at 1.08 to 1.09 Å and 2 C at 1.38 to 1.40 Å (C–C–C 106 to 120°)", "C3, C8 and C10": "1 N at 1.17 Å and 1 S at 1.64 to 1.65 Å (N–C–S 178 to 179°)", "C5 and C14": "3 C at 1.39 to 1.46 Å", "C9, C12, C15 and C16": "1 H at 1.08 to 1.09 Å, 1 N at 1.33 to 1.35 Å and 1 C at 1.38 to 1.39 Å (N–C–C 122 to 124°)", "N1": "1 H at 1.02 Å, 1 N at 1.34 Å and 1 C at 1.35 Å (N–N–C 113°)", "N2, N3 and N4": "1 C at 1.17 Å and 1 Cu at 1.87 to 1.89 Å (C–N–Cu 173 to 176°)", "N5 and N6": "2 C at 1.33 to 1.35 Å (118° apart) and 1 Cu at 1.99 to 2.01 Å", "N7": "1 N at 1.34 Å, 1 C at 1.35 Å (N–N–C 105°) and 1 Cu at 2.00 Å", "H1, H2, H4, H5, H6, H7, H8, H9 and H10": "1 C at 1.08 to 1.09 Å", "H3": "1 N at 1.02 Å, facing 1 S at 2.70 Å (N–H···S 148°)", "S1, S2 and S3": "1 C at 1.64 to 1.65 Å and 2 Cu at 2.28 to 2.42 Å"}, "shortest_distances_of_other_pairs_Å": {"Cu–Cu": 3.6}, "lowest_mixture_of_other_formulas": [{"formula": "C3H6N6", "space_group": "P2_1/c", "share_of_atoms": 0.353, "formation_energy_eV_per_atom": -0.23}, {"formula": "C", "share_of_atoms": 0.34}, {"formula": "NH3", "space_group": "P2_13", "share_of_atoms": 0.154, "formation_energy_eV_per_atom": -0.365, "structure_is_from": "the Materials Project"}, {"formula": "CuS", "space_group": "R-3m", "share_of_atoms": 0.154, "formation_energy_eV_per_atom": -0.291, "structure_is_from": "our own calculations"}], "energy_above_that_mixture_meV_per_atom": 249}, "measured": ["Measured at an unlisted temperature: a = 5.780 Å, b = 8.706 Å, c = 10.370 Å, α = 83.70°, β = 84.56° and γ = 76.23° (Zhan et al., CrystEngComm, 2010; COD 7212168). The relaxed volume is 6.9% smaller. In the measured cell, the relaxed fractional coordinates put every atom but H within 0.20 Å of its measured place, and every H within 0.34 Å. A measured place of H is often rough, above all where it was found with X-rays, which hardly see H and put it too near the atom that it is bonded to. One C atom's nearest N in the measured crystal lies at 1.15 Å, and in the relaxed one those two lie 1.17 Å apart. Either the calculation or the measurement may be at fault, since published coordinates are often much less sure than the cell.", "Measured: volume 12.88 Å³/atom (293 K, diffraction)."], "notes_on_the_results": {"notes": ["DFT reaches this structure both by itself and after a learned potential has taken the relaxation's first steps. No distortion of lower symmetry was looked for, except any that an order of spins or orbitals brings, so the crystal may be unstable against one.", "Its volume ends 7% smaller than in the measured structure from which it began.", "Through its 2 N and 2 S, each Cu shares corners with 2 Cu (Cu–S–Cu 103 to 132°). That count leaves out C.", "The CuS in the mixture lies 8 meV per atom below a measured form, which is in space group P6_3/mmc (COD 9009723).", "No moments survive from a start with parallel spins.", "The band gap is indirect, from the zone-boundary point k = (0.5, 0.5, 0) to the zone-boundary point k = (0, 0.5, 0.5). The least direct gap lies at the zone-boundary point k = (0.5, 0.5, 0). Here k is in the reciprocal axes of the conventional cell."]}, "run_times": {"relaxation_and_ground_state": ["The learned potential PET-MAD, first guess at the structure, which DFT may not use (39 atoms): 35 s on 4 vCPUs (AMD EPYC).", "r²SCAN+rVV10 single point, 3 runs (39 atoms): from 17 s (24 k-points, spin-polarised) to 35 s (84 k-points) on 16 vCPUs (AMD EPYC), summing to 75 s.", "r²SCAN+rVV10 relaxation, 4 runs (39 atoms): from 12 s (12 k-points, 2 steps) to 44 s (24 k-points, 12 steps) on 16 vCPUs (AMD EPYC), summing to 1.7 min.", "r²SCAN+rVV10 single point with band energies, 3 runs (39 atoms, 24 k-points): from 19 s (bands at 15 k-points) to 34 s (bands at 81 k-points) on 16 vCPUs (AMD EPYC), summing to 76 s.", "Together these used 70 vCPU-minutes."]}}